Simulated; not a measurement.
{"subject": "GaAs with Si on 3.7% of the Ga sites (8.1×10²⁰ cm⁻³)", "series": ["Dopants on 3.7% of the Ga sites of GaAs (8.1×10²⁰ cm⁻³)", "Si on Ga in GaAs"], "host": {"name": "GaAs", "space_group": "F-43m", "conventional_vectors_ang": {"a": [5.668, 0.0, 0.0], "b": [0.0, 5.668, 0.0], "c": [0.0, 0.0, 5.668]}, "about": "Its lattice was relaxed beforehand in our DFT code, with r²SCAN.", "conduction_edge_at": "Γ", "valence_edge_at": "Γ"}, "cell": {"about": "One neutral dopant in a periodic cell with the undoped lattice, so the dopants form an ordered array, all of them substitutional, with no pairs, clusters or compensating defects. It doesn't show whether so much can be dissolved, or how much of it would be active in a real sample. In particular, one neutral dopant can't form a negative DX centre by taking another's electron.", "formula": "Ga26As27Si", "nearest_dopants_apart_ang": 12.0, "vectors_ang": [[0.0, 8.502, 8.502], [8.502, 0.0, 8.502], [8.502, 8.502, 0.0]]}, "structure": {"method": "r²SCAN in VASP 6.6.1 (our patched build), on a k-mesh of 3×3×3, through Γ, with our own optimiser. PBEsol first relaxed 6 starts with no symmetry in a cell of 64 atoms: the dopant on its site, with its neighbours moved out or in, with a bond broken in either of two ways, and shaken. r²SCAN then relaxed the lowest few there, each with the symmetry that it nearly had, and the best once more with no symmetry and a bond stretched. The lowest, and up to three others that might be lower at this concentration, were then relaxed in this cell. A form with less symmetry is taken only if it's lower by about 0.03 eV. In r²SCAN, a dopant whose valence differs from the replaced atom's began with a moment, and unless one is given lost it, or was lower without it. A hybrid's own relaxation, which wasn't run, might trap a carrier that this leaves free.", "site": "Ga site, beside 4 As", "point_group": "-43m", "keeps_the_site's_symmetry": true, "dopant's_move_ang": 0.0, "bonds_ang": ["As 2.405", "As 2.405", "As 2.405", "As 2.405"], "the_replaced_atom's_bonds_ang": ["As 2.454", "As 2.454", "As 2.454", "As 2.454"], "atoms_near_the_dopant_ang": ["Si 0.000 0.000 0.000", "As 1.389 -1.389 -1.389", "As -1.389 -1.389 1.389", "As 1.389 1.389 1.389", "As -1.389 1.389 -1.389", "Ga 2.836 2.836 -0.021", "Ga -2.836 -2.836 -0.021", "Ga 2.836 -0.021 2.836", "Ga 0.021 -2.836 2.836", "Ga -2.836 -0.021 -2.836", "Ga 0.021 2.836 -2.836", "Ga -0.021 2.836 2.836", "Ga -2.836 0.021 2.836", "Ga -2.836 2.836 0.021", "Ga -0.021 -2.836 -2.836", "Ga 2.836 0.021 -2.836", "Ga 2.836 -2.836 0.021"]}, "lattice_strain": {"method": "r²SCAN in VASP 6.6.1 (our patched build): the doped cell's stress, less the undoped cell's and corrected for the plane waves' cutoff and the forces left on its atoms, over the host's stiffness. This is the strain that would free the cell, to first order, averaged over the dopant's orientations. It includes the free carriers' own effect. The bands below are at the undoped lattice, and the gap's further change is the undoped host's under this strain, in r²SCAN.", "known_error": "Against measured lattices, for 17 dopants in Si, Ge, diamond, GaAs, GaSb and two oxides, the median error in the strain over the dopants' density was 0.25 Å³, or 9%, with every sign right, which passed our check. In those oxides, Nb's in SrTiO₃ was 1% too large, and Sn's in In₂O₃ 37% too small. It has no layered host. ", "mean_linear_strain_percent": 0.119, "linear_strain_over_the_dopants'_density_ang3": 1.46, "gap's_further_change_eV": -0.029}, "bands": {"method": "Each method is a self-consistent run in VASP 6.6.1 (our patched build) on the structure above, with a Gaussian smearing of 0.08 eV and no spin–orbit coupling. Our own script unfolds its orbitals by projecting them on the host's Bloch states. A doped cell's band edge is where most of the weight of the host's edge state has gone, so the dopant's own states may lie in the gap beyond it. Where the dopant splits degenerate states, an edge or valley is the mean of those that fold onto one k-point of the cell. Changes are from the same cell with no dopant, and an edge's own shift is against the mean potential at the cores of the host's atoms beyond the dopant's neighbours. A share on an atom is that of the weight within all the atoms' spheres. Carriers count as free where over half of their orbital (or 35%, if that gives a whole number of them) lies on the host's few states nearest the edge, or nearly all on its nearest dozen, and the edge itself holds some. Two filled orbitals that share one such state evenly count as one. The plane waves reach 430 eV, with the PAW files As_GW, Ga_d_GW and Si_GW. The undoped host's Fermi surface for that many carriers comes from fine k-meshes of its primitive cell, in the same method, at 0 K, and gives the rigid bands' values. The unfolded band's shift and slope at 4 pairs of k-points then give the values with the dopant, and those with the same carriers in a uniform background in its place. Those points lie away from the array's Bragg planes, on HSE06's surface for the nearest of 0.5, 1, 2 or 3 carriers in the cell. An ordered array also slows an orbital just by mixing in the host's states that it folds nearby, as a random alloy wouldn't. So the slope is divided by that which the same mixture of up to 14 of the nearest would have in the rigid bands. The Fermi level and the edges keep the array's repulsion between those states, except among nearly level ones, whose mean is taken. The optical mass is ne²/ε₀ωp², with ωp unscreened, so a measured plasma edge lies lower by about √ε∞. It has no enhancement by phonons. None of these functionals has the carriers' dynamical screening, which narrows a real doped crystal's gap, and only the hybrid has part of their exchange. The absorption edge is the lowest vertical transition that the carriers don't block, whether or not it's allowed, with no excitons or band tails. The band that holds no carriers is taken to shift as its edge does.", "known_error": "The masses missed our check against measured plasma energies: for 10 pairs of host and dopant, HSE06's median error was 32%, and the meta-GGAs' 19 to 34%. In HSE06, Mo in In₂O₃ got no mass, and counts as a miss. P in Ge was within 1%, Sn in In₂O₃ about 10% too light, C in GaAs 45% too heavy, and Nb in SrTiO₃ 65% too light. Two labs' masses for Al in ZnO themselves differ by a factor of 1.8. The rise of the absorption edge, or of the Fermi level over the valence edge, missed our check: for 10 donors in oxides and GaN, HSE06's was always above the measured one, by a median of 0.24 eV, or 82%, and the meta-GGAs' by 0.23 to 0.29 eV. It had the right order in 39 of the 41 pairs of one lab's samples that differ by over 0.05 eV. The gap's narrowing by carriers missed our check: for Si in β-Ga₂O₃ and Zn in GaAs, HSE06 gave only about 12% of that inferred from measurements, and the meta-GGAs about 5%. In our tests on F in ZnO and Al in Si, a cutoff of 620 eV with finer grids moved the meta-GGAs' change of gap, Fermi level and mass by at most 1%. For Al in 54 atoms of Si, a finer k-mesh moved HSE06's by 3%, 1% and under 1%. The array's shape matters. For 147 dopants in two shapes of cell, scaled to one concentration, r²SCAN's change of gap differed by a median of 0.012 eV (28% of it), and for one in ten by over 0.04 eV, or more than its own size. Between two shapes of cell, for 120 donors and acceptors in r²SCAN, the dopant's effect on the Fermi level differed by a median of 0.006 eV (2% of its depth), and for one in ten by over 0.04 eV (9%). Its effect on the mass differed by under 4% of the mass for nine in ten. ", "HSE06, a screened hybrid": {"k_mesh": "2×2×2, through Γ", "spin": "It was run without spin.", "outcome": "Each dopant gives 1 free electron to the host's conduction band, or 8.1×10²⁰ cm⁻³.", "undoped_gap_eV": 1.318, "gap_change_eV": -0.158, "conduction_edge": {"shift_eV": -0.223, "weight_kept_percent": 79, "on_the_dopant_percent": 7.8, "split_between": [{"shift_eV": -0.223, "weight_percent": 78}, {"shift_eV": 0.272, "weight_percent": 21}]}, "valence_edge": {"shift_eV": -0.065, "weight_kept_percent": 98, "on_the_dopant_percent": 0.4}, "next_valleys": [{"band": "conduction", "at": "L", "from_the_edge_when_undoped_eV": 0.405, "change_eV": 0.033}], "free_electrons": {"with_the_dopant": {"fermi_level_above_the_conduction_edge_eV": 0.807, "fermi_level_above_the_valence_edge_eV": 1.966, "absorption_edge's_rise_eV": 0.688, "optical_mass_in_electron_masses": 0.203, "unscreened_plasma_energy_eV": 2.35}, "undoped_in_a_uniform_background": {"gap_change_eV": -0.04, "fermi_level_above_the_conduction_edge_eV": 0.777, "absorption_edge's_rise_eV": 0.777, "optical_mass_in_electron_masses": 0.201, "unscreened_plasma_energy_eV": 2.36}, "undoped_with_rigid_bands": {"fermi_level_above_the_conduction_edge_eV": 0.765, "absorption_edge's_rise_eV": 0.805, "optical_mass_in_electron_masses": 0.203, "unscreened_plasma_energy_eV": 2.35, "states_at_the_fermi_level_per_eV_cm3": 5.6e+21}}, "band_at_the_fermi_surface": {"slope_over_the_undoped_band's": 1.0, "at_each_pair_of_k_points": [1.0, 1.0, 1.0, 0.99], "with_only_the_seven_nearest_put_down_to_the_array": 0.97, "with_the_array's_own_slowing": 0.84, "weight_kept_percent": 79, "on_the_dopant_percent": 8.7, "mostly_in_its_shell": "s", "on_the_replaced_atom_when_undoped_percent": 2.3}}, "r²SCAN, a meta-GGA": {"k_mesh": "6×6×6, through Γ", "spin": "It was run without spin.", "outcome": "Each dopant gives 1 free electron to the host's conduction band, or 8.1×10²⁰ cm⁻³.", "gap_change_eV": -0.084, "conduction_edge": {"shift_eV": -0.145, "weight_kept_percent": 85, "on_the_dopant_percent": 6.2, "split_between": [{"shift_eV": -0.145, "weight_percent": 85}, {"shift_eV": 0.33, "weight_percent": 14}]}, "valence_edge": {"shift_eV": -0.061, "weight_kept_percent": 98, "on_the_dopant_percent": 0.4}, "next_valleys": [{"band": "conduction", "at": "L", "from_the_edge_when_undoped_eV": 0.41, "change_eV": 0.004}], "free_electrons": {"with_the_dopant": {"fermi_level_above_the_conduction_edge_eV": 0.78, "fermi_level_above_the_valence_edge_eV": 1.622, "absorption_edge's_rise_eV": 0.735, "optical_mass_in_electron_masses": 0.205, "unscreened_plasma_energy_eV": 2.34}, "undoped_in_a_uniform_background": {"gap_change_eV": -0.005, "fermi_level_above_the_conduction_edge_eV": 0.776, "absorption_edge's_rise_eV": 0.81, "optical_mass_in_electron_masses": 0.203, "unscreened_plasma_energy_eV": 2.35}, "undoped_with_rigid_bands": {"fermi_level_above_the_conduction_edge_eV": 0.783, "absorption_edge's_rise_eV": 0.822, "optical_mass_in_electron_masses": 0.203, "unscreened_plasma_energy_eV": 2.35, "states_at_the_fermi_level_per_eV_cm3": 3.8e+21}, "rigid_bands'_change_with_spin_orbit_coupling": {"fermi_level's_depth_eV": -0.001, "optical_mass_percent": 0}}, "band_at_the_fermi_surface": {"slope_over_the_undoped_band's": 0.99, "at_each_pair_of_k_points": [1.0, 0.99, 0.99, 0.99], "with_only_the_seven_nearest_put_down_to_the_array": 0.97, "with_the_array's_own_slowing": 0.87, "weight_kept_percent": 82, "on_the_dopant_percent": 8.0, "mostly_in_its_shell": "s", "on_the_replaced_atom_when_undoped_percent": 2.3}}, "TASK, a meta-GGA made for band gaps": {"k_mesh": "6×6×6, through Γ", "spin": "It was run without spin.", "outcome": "Each dopant gives 1 free electron to the host's conduction band, or 8.1×10²⁰ cm⁻³.", "gap_change_eV": -0.103, "conduction_edge": {"shift_eV": -0.164, "weight_kept_percent": 82, "on_the_dopant_percent": 7.1, "split_between": [{"shift_eV": -0.164, "weight_percent": 81}, {"shift_eV": 0.273, "weight_percent": 18}]}, "valence_edge": {"shift_eV": -0.062, "weight_kept_percent": 98, "on_the_dopant_percent": 0.3}, "next_valleys": [{"band": "conduction", "at": "L", "from_the_edge_when_undoped_eV": 0.337, "change_eV": 0.002}], "free_electrons": {"with_the_dopant": {"fermi_level_above_the_conduction_edge_eV": 0.687, "fermi_level_above_the_valence_edge_eV": 2.127, "absorption_edge's_rise_eV": 0.63, "optical_mass_in_electron_masses": 0.213, "unscreened_plasma_energy_eV": 2.29}, "undoped_in_a_uniform_background": {"gap_change_eV": -0.015, "fermi_level_above_the_conduction_edge_eV": 0.686, "absorption_edge's_rise_eV": 0.717, "optical_mass_in_electron_masses": 0.212, "unscreened_plasma_energy_eV": 2.3}, "undoped_with_rigid_bands": {"fermi_level_above_the_conduction_edge_eV": 0.693, "absorption_edge's_rise_eV": 0.739, "optical_mass_in_electron_masses": 0.213, "unscreened_plasma_energy_eV": 2.3, "states_at_the_fermi_level_per_eV_cm3": 3.7e+21}}, "band_at_the_fermi_surface": {"slope_over_the_undoped_band's": 1.0, "at_each_pair_of_k_points": [1.03, 1.0, 1.0, 0.99], "with_only_the_seven_nearest_put_down_to_the_array": 0.98, "with_the_array's_own_slowing": 0.87, "weight_kept_percent": 80, "on_the_dopant_percent": 8.8, "mostly_in_its_shell": "p", "on_the_replaced_atom_when_undoped_percent": 2.3}}, "LAK, a meta-GGA made for gaps and bonding": {"k_mesh": "6×6×6, through Γ", "spin": "It was run without spin.", "outcome": "Each dopant gives 1 free electron to the host's conduction band, or 8.1×10²⁰ cm⁻³.", "gap_change_eV": -0.127, "conduction_edge": {"shift_eV": -0.185, "weight_kept_percent": 73, "on_the_dopant_percent": 8.8, "split_between": [{"shift_eV": -0.185, "weight_percent": 73}, {"shift_eV": 0.209, "weight_percent": 26}]}, "valence_edge": {"shift_eV": -0.058, "weight_kept_percent": 98, "on_the_dopant_percent": 0.4}, "next_valleys": [{"band": "conduction", "at": "L", "from_the_edge_when_undoped_eV": 0.272, "change_eV": 0.033}], "free_electrons": {"with_the_dopant": {"fermi_level_above_the_conduction_edge_eV": 0.648, "fermi_level_above_the_valence_edge_eV": 1.933, "absorption_edge's_rise_eV": 0.556, "optical_mass_in_electron_masses": 0.218, "unscreened_plasma_energy_eV": 2.27}, "undoped_in_a_uniform_background": {"gap_change_eV": -0.008, "fermi_level_above_the_conduction_edge_eV": 0.617, "absorption_edge's_rise_eV": 0.644, "optical_mass_in_electron_masses": 0.216, "unscreened_plasma_energy_eV": 2.28}, "undoped_with_rigid_bands": {"fermi_level_above_the_conduction_edge_eV": 0.62, "absorption_edge's_rise_eV": 0.655, "optical_mass_in_electron_masses": 0.216, "unscreened_plasma_energy_eV": 2.28, "states_at_the_fermi_level_per_eV_cm3": 5.5e+21}}, "band_at_the_fermi_surface": {"slope_over_the_undoped_band's": 0.99, "at_each_pair_of_k_points": [1.0, 0.99, 0.99, 0.99], "with_only_the_seven_nearest_put_down_to_the_array": 0.96, "with_the_array's_own_slowing": 0.84, "weight_kept_percent": 79, "on_the_dopant_percent": 8.8, "mostly_in_its_shell": "s", "on_the_replaced_atom_when_undoped_percent": 2.3}}, "agreement": "The methods agree on the number of free carriers. At the undoped lattice the gap narrows in HSE06, r²SCAN, TASK and LAK. Against the rigid bands', the optical mass changes by no more than 8% in HSE06, r²SCAN, TASK and LAK."}, "run_times": ["PBEsol relaxation of a doped cell in VASP, 6 runs (64 atoms): 162 to 454 s each on 8 vCPUs (AMD EPYC, Intel Xeon).", "r²SCAN relaxation of a doped cell in VASP, 3 runs (64 atoms): 529 to 4,075 s each on 32 vCPUs (AMD EPYC).", "r²SCAN relaxation of a doped cell in VASP (54 atoms): 1,149 s on 16 vCPUs (Intel Xeon).", "r²SCAN bands of the doped cell in VASP (54 atoms): 1,329 s on 32 vCPUs (AMD EPYC).", "r²SCAN stress of the doped cell in VASP (54 atoms): 2,821 s on 32 vCPUs (Intel Xeon).", "r²SCAN stress of the undoped cell in VASP (54 atoms): 2,200 s on 32 vCPUs (AMD EPYC).", "r²SCAN bands of the undoped cell in VASP (54 atoms): 1,350 s on 32 vCPUs (Intel Xeon).", "r²SCAN bands of the undoped cell with carriers in a uniform background in VASP (54 atoms): 1,572 s on 32 vCPUs (AMD EPYC).", "TASK bands of the doped cell in VASP (54 atoms): 1,048 s on 32 vCPUs (AMD EPYC).", "TASK bands of the undoped cell in VASP (54 atoms): 1,395 s on 32 vCPUs (AMD EPYC).", "TASK bands of the undoped cell with carriers in a uniform background in VASP (54 atoms): 851 s on 32 vCPUs (AMD EPYC).", "LAK bands of the doped cell in VASP (54 atoms): 1,110 s on 32 vCPUs (AMD EPYC).", "LAK bands of the undoped cell in VASP (54 atoms): 799 s on 32 vCPUs (Intel Xeon).", "LAK bands of the undoped cell with carriers in a uniform background in VASP (54 atoms): 1,354 s on 32 vCPUs (AMD EPYC).", "HSE06 bands of the doped cell in VASP (54 atoms): 5,286 s on 32 vCPUs (AMD EPYC).", "HSE06 bands of the undoped cell in VASP (54 atoms): 4,885 s on 32 vCPUs (AMD EPYC).", "HSE06 bands of the undoped cell with carriers in a uniform background in VASP (54 atoms): 6,140 s on 32 vCPUs (AMD EPYC)."]}